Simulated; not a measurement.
{"formula": "Al2GeO4F2", "space_group": "Pnma", "property": "point defect", "of": {"defect": "N on O's site", "site": ["O", "4c", 0.2462, 0.25, 0.9563]}, "method": {"name": "DD-RSH-CAM supercell at one k-point, with the atoms held where r²SCAN left them after a search in PBEsol, and corrected for its size", "program": "VASP 6.6.1, with our DFT code for the band gap and the permittivities, and pydefect 0.10.1 for the correction", "known_error": "Four deep acceptors' levels were 0.4 to 1.2 eV deeper than measured."}, "notes": ["Only the nearest neighbours are listed, so longer bonds may be left out.", "In our tests on nine oxides of Zn, Cd or main-group metals, DD-RSH-CAM's gap was always wider than the measured one, by 0.7 eV on average. So this gap may be too wide, and levels may lie nearer one edge or both than is given.", "The remaining notes are on the crystal's structure and ground state.", "The gap in r²SCAN is typically 20 to 30% too narrow, by our tests."], "caution": "Some of these results are doubtful; see the notes after them.", "values": {"host_band_gap_eV": 9.13, "stable_charges": null, "transition_levels": [{"charges": "+1/0", "above_valence_band_eV": null, "below_conduction_band_eV": null}, {"charges": "0/-1", "above_valence_band_eV": 5.29, "below_conduction_band_eV": 3.84}]}, "structure": {"cell": {"a": 8.988, "b": 8.529, "c": 4.758}, "sites": [["Al", "8d", 0.131, 0.082, 0.093], ["Ge", "4c", 0.4399, 0.25, 0.9003], ["O", "4c", 0.0345, 0.25, 0.2786], ["O", "4c", 0.2462, 0.25, 0.9563], ["O", "8d", 0.0088, 0.5838, 0.2063], ["F", "8d", 0.249, 0.5534, 0.8959]], "relaxed_in": "r²SCAN", "starting_structure": "a measured one from the Crystallography Open Database"}, "ground_state": {"method": "r²SCAN", "program": "our DFT code", "energy_above_hull_meV_per_atom": 0, "magnetic_order": "none"}, "notes_on_the_results": {"notes": ["Charges from +1 to −1 were calculated, in a supercell of 72 atoms whose images lie 9.5 Å apart. There, at one mean-value k-point, away from Γ, VASP relaxed ten defect structures with PBEsol, and then, with r²SCAN, the best at each charge that the defect held. A relaxation stops, often at its first step in the second functional, once it is predicted to gain under 4 meV more in the first or 8 meV in the second, and that gain is counted. One that runs out of steps may have up to 50 meV left. The size correction (after Kumagai and Oba) uses a static permittivity of 6.6 to 7.0 by axis. Of three sites it is on the one that is lowest at a charge of −1, by 0.11 and 0.16 eV in PBEsol. Its other charges were started only there, and on another site its levels may differ.", "VASP then ran DD-RSH-CAM on three of the defect's structures and on the perfect cell, with the atoms held. Those are the states that were stable in r²SCAN or might become so, and the hybrid hasn't tested any other charge. The valence-band top is the perfect cell's highest level, moved by r²SCAN's step from its k-point to the true top, and the gap of 9.1 eV is DD-RSH-CAM's by our DFT code. DD-RSH-CAM's share of exact exchange falls from 100% at short range to 36% at long range, which is the inverse of the crystal's electronic permittivity, and is half way between at 0.3 Å.", "The study in r²SCAN has these doubts. At a charge of +1, but for the move of the valence-band top to HSE06's, holes are bound hardly more deeply than in the perfect crystal, if at all, and may lie on the host. So that charge isn't counted. Whether a charge more positive than 0 is stable isn't known, since that turns on an energy that this method can't give. The hybrid ran only on its structures, so a level beside a charge of +1 isn't settled here either.", "As the Fermi level rises through the gap, the defect's charge seems to go from +1 to 0, then −1. (+1/0) isn't settled, and came out 0.62 eV above the valence-band top and 8.50 eV below the conduction-band bottom. (0/−1) lies 5.29 eV above the valence-band top and 3.84 eV below the conduction-band bottom.", "Counting from the valence-band top, the study from r²SCAN's energies, in HSE06's gap of 6.5 eV, has (+1/0) at 0.08 eV; (0/−1) at 3.36 eV. That puts (+1/0) 6.39 eV and (0/−1) 3.11 eV below HSE06's conduction-band bottom. Not all of that study's levels are settled.", "At a charge of −1, it has 1 Ge at 1.74 Å and 2 Al at 1.84 Å, where O had 1 Ge at 1.76 Å and 2 Al at 1.88 Å. At a charge of 0, with one unpaired electron and 87% of the atoms' spin on one N, it has 1 Ge at 1.81 Å and 2 Al at 1.91 Å, where O had 1 Ge at 1.76 Å and 2 Al at 1.88 Å. At a charge of +1, it has 1 Ge at 1.84 Å and 2 Al at 1.94 Å, where O had 1 Ge at 1.76 Å and 2 Al at 1.88 Å.", "At a charge of +1, DD-RSH-CAM leaves a force of 3.6 eV/Å, net of any in the perfect cell, on an atom, so that state might gain up to some tenths of an eV by relaxing."]}, "run_times": {"this_property": ["Our DFT code, r²SCAN DFPT permittivity and Born charges with their ground state (36 atoms, 24 k-points, further k-points of its own for the field's response): 22 s on 16 vCPUs (AMD EPYC).", "Our DFT code, RPA@r²SCAN dielectric matrix at one q-point with its ground state (36 atoms, 2 k-points, 1,521 empty bands, 150 eV screening cutoff): 56 s on 16 vCPUs (AMD EPYC).", "Our DFT code, DD-RSH-CAM single point (36 atoms, 16 k-points): 56 s on 16 vCPUs (AMD EPYC).", "Our DFT code, r²SCAN single point (36 atoms, 24 k-points): 13 s on 4 vCPUs (AMD EPYC).", "Our DFT code, HSE06 single point (36 atoms, 16 k-points): 64 s on 16 vCPUs (AMD EPYC).", "Our DFT code, r²SCAN single point with band energies (36 atoms, 54 k-points, bands at 4 k-points): 11 s on 16 vCPUs (AMD EPYC).", "Our DFT code, r²SCAN DFPT Γ-point phonons, permittivity and Born charges with their ground state (36 atoms, 24 k-points, further k-points of its own for the field's response): 81 s on 16 vCPUs (AMD EPYC).", "pydefect, finite-size charge corrections, 12 runs: 2 s each on 4 vCPUs (AMD EPYC), summing to 24 s.", "Its runs, timed or not, include those on the perfect crystal, and the semilocal search for the defect's structures."]}}